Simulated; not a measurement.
{"formula": "LiLa4NiO8", "space_group": "Cmmm", "property": "band gap and magnetic moments under pressure", "method": {"name": "r²SCAN+U (U = 2.4 eV on Ni), from cells of slightly less and more volume with the shape and atoms relaxed, at 0 K", "program": "dft", "known_error": "In our tests of r²SCAN on nine mostly stiff crystals without moments, the gap's dE/d ln V was on average 1.0 eV from the measured one and its dE/dP 7 meV per GPa, though a soft crystal's error per GPa can be many times that, and those tests say nothing of a magnet's slopes."}, "notes": ["The remaining notes are on the crystal's structure and ground state.", "In our tests on oxides, the gap in r²SCAN with a U missed measured ones by 0.5 eV on average, and was about as often too wide as too narrow.", "r²SCAN+U can choose the wrong magnetic order, or give one to a crystal that really has none."], "structure": {"cell": {"a": 5.312, "b": 12.866, "c": 5.315}, "sites": [["Li", "2a", 0, 0, 0], ["La", "4i", 0, 0.3628, 0], ["La", "4j", 0, 0.1364, 0.5], ["Ni", "2c", 0.5, 0, 0.5], ["O", "4i", 0, 0.1799, 0], ["O", "4j", 0, 0.3244, 0.5], ["O", "8o", 0.2543, 0, 0.2565]], "relaxed_in": "r²SCAN+U (U = 2.4 eV on Ni)", "starting_structure": "a calculated one from the Materials Project"}, "values": {"gap_slope_with_pressure_meV_per_GPa": 11.0, "gap_slope_with_log_volume_eV": -1.68, "least_direct_gap_slope_with_log_volume_eV": -1.68, "log_moment_slope_with_log_volume": 0.68, "hydrostatic_bulk_modulus_GPa": 153}, "ground_state": {"method": "r²SCAN+U", "program": "dft", "energy_above_hull_meV_per_atom": 0, "band_gap_eV": 2.14, "magnetic_order": "antiferromagnetic"}, "notes_on_the_results": {"notes": ["With 2% less and more volume (steps of 0.02 in ln V), and the shape and atoms relaxed, in the same magnetic order, the pressure changes by +3.20 and −2.92 GPa, which is a bulk modulus of 153 GPa. Each 1% of volume changes a by 0.36%, b by 0.27% and c by 0.37%.", "The r²SCAN+U gap changes by +34 meV when squeezed and by −33 meV when stretched, so dE/d ln V is −1.68 eV and dE/dP is 11.0 meV per GPa.", "The gap stays direct, so the least direct gap has nearly the same slope.", "The integral of the spin density's size, which is 0.10 μB per atom, changes by −1.33% when squeezed and by +1.39% when stretched, so d ln m/d ln V is 0.68."]}, "run_times": {"this_property": ["r²SCAN+U relaxation in a fixed cell, 7 runs (28 atoms, 120 k-points, spin-polarised): from 30 s (2 steps) to 78 s (4 steps) on 16 vCPUs (AMD EPYC), summing to 6.6 min.", "r²SCAN+U single point with band energies, 3 runs (28 atoms, 120 k-points, bands at 50 k-points, spin-polarised): 37 to 44 s each on 16 vCPUs (AMD EPYC), summing to 2.0 min.", "Together these used 2.3 vCPU-hours."]}}